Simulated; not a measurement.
{"material": "Zr₃Ir on AlGaAs₂(001)", "family": "metallic compounds on III–V and II–VI semiconductors", "design": {"semiconductor": "AlGaAs2", "face": "(001)", "contact": "Zr3Ir"}, "name": "Zr₃Ir on AlGaAs₂(001)", "semiconductor": "AlGaAs2", "semiconductor_face": "(001)", "contact": "Zr3Ir", "contact_structure": "relaxed from COD 2020030", "contact_space_group": "I-42m", "spin": "none, so any magnetic order is left out", "terminating_element": null, "segregated_element": null, "method": "Periodic cells of alternating semiconductor and contact, each with two interfaces and its own orientation of the contact, which takes the strain. The learned potential PET-MAD chose each cell's endings and arrangement. Our DFT code then relaxed all but the semiconductor's middle in r²SCAN (PAW, 480 eV). A barrier joins r²SCAN's Fermi level to the bulk's HSE06 band edges through the electrostatic potential in that middle, with spin–orbit coupling in the valence edge. It and the interface energy are means of the cell's two interfaces. The interface energy is against the bulk semiconductor and the strained contact, whose strain energy is the learned potential's, at the chemical potentials given, which are in the middle of any range that is left free, and against the pure element for any added atoms. That with no reservoir has each cell at the potentials that favour it least, of those that the two crystals allow with the difference between the two mixed elements held as given. A relaxation has settled once its forces are under 0.12 eV/Å and the next step promises under 0.03 eV, or once they are under 0.35 eV/Å and two steps have gained under 0.03 eV.", "check_against_measurements": {"summary": "This method failed its comparison with measurements on such contacts. Against 47 published barriers of cleanly laid contacts on III–V crystals, nearly all pure metals and two on an antimony-covered face, it was 0.30 eV off (root mean square), and 0.19 eV too low on average. The difference between two contacts on one crystal was 0.22 eV off, which is worse than the 0.17 eV of predicting none, though the difference between two semiconductors under one metal did beat that. These compounds, the ordered alloys and interface energies are unchecked. So these values are this method's, and aren't known to be a real contact's.", "properties": {}}, "notes": ["arsenic's chemical potential is against its layers as r²SCAN relaxed them, which lie much further apart than in grey arsenic", "every interface is clean and at 0 K; the search lets the outer 3 to 4 Å of each crystal mix, which for a reactive metal can take up most or all of the contact, as that may be only 11 Å thick", "the search is short and can miss the lowest arrangement, and the barriers have no image lowering or band bending", "the k-mesh is shifted to leave out the zone's centre, so states at a band's very edge aren't sampled; a negative barrier means that the Fermi level lies in the band, and its size is rough", "VASP supplied the band edges' small steps from the k-mesh to the true extrema, and the spin–orbit shift", "the two mixed elements' chemical potentials differ as the energies of formation of AlAs and GaAs do, or as nearly as the contact allows", "AlGaAs₂ is an ordered crystal, which stands for the alloy with equal parts", "a parent compound's calculated gap is 0.2 to 0.4 eV too narrow, so this crystal's is probably narrower than the real alloy's"], "caution": "Some of these results are doubtful; see the notes after them.", "electron_barrier_eV": 0.68, "hole_barrier_eV": 1.06, "hse06_band_gap_eV": 1.74, "interface_energy_J_per_m2": -0.32, "interface_energy_with_no_reservoir_J_per_m2": 0.16, "values_are": "means over the cells", "cells_without_a_result": 0, "barrier_standard_error_eV": 0.07, "barrier_standard_error_is": "from the difference between a cell's two interfaces", "chemical_potentials_against_the_elements_eV": {"Al": -0.79, "Ga": -0.45, "As": -0.45, "Zr": -0.39, "Ir": -1.16}, "cells": [{"contact_face": "(101)", "contact_strains_percent": [5.5, -6.9], "area_angstrom2": 64.5, "formula": "Al16As36Ga16Ir8Zr31", "electron_barrier_eV": 0.65, "hole_barrier_eV": 1.09, "interface_energy_J_per_m2": -0.59, "rough_electron_barriers_at_the_semiconductors_upper_and_lower_faces_from_the_field_in_its_middle_eV": [0.79, 0.52], "k_mesh": [4, 4, 1], "largest_force_eV_per_angstrom": 0.101, "relaxation_settled": true, "thickest_mixed_layer_angstrom": 2.0, "contact_atoms": 39, "contact_atoms_over_3.6_angstrom_from_the_semiconductors": 16, "structure_from_the_learned_potential": {"lattice_angstrom": [[8.029, 0.0, 0.0], [0.0, 8.029, 0.0], [-2.95, -1.813, 36.076]], "species": ["Ir", "Ir", "Zr", "Zr", "Zr", "Ir", "As", "Zr", "Zr", "Zr", "Zr", "Zr", "As", "As", "As", "Al", "Al", "Al", "Al", "As", "As", "As", "As", "Ga", "Ga", "Ga", "Ga", "As", "As", "As", "As", "Al", "Al", "Al", "Al", "As", "As", "As", "As", "Ga", "Ga", "Ga", "Ga", "As", "As", "As", "As", "Al", "Al", "Al", "Al", "As", "As", "As", "As", "Ga", "Ga", "Ga", "Ga", "As", "As", "As", "As", "Al", "Al", "Al", "Al", "As", "As", "As", "As", "Ga", "Ga", "Ga", "Zr", "Zr", "Ga", "As", "As", "Zr", "As", "Zr", "As", "Zr", "Zr", "Zr", "Zr", "Ir", "Zr", "Zr", "Zr", "Zr", "Ir", "Ir", "Zr", "Zr", "Ir", "Zr", "Zr", "Zr", "Zr", "Zr", "Zr", "Ir", "Zr", "Zr", "Zr"], "cartesian_positions_angstrom": [[0.186, 3.848, -14.964], [5.158, 0.703, -15.042], [5.765, 6.096, -14.762], [5.622, 3.225, -14.288], [2.685, 4.806, -14.05], [1.369, 7.845, -13.746], [3.793, 7.351, -13.242], [0.715, 2.341, -12.755], [7.858, 5.386, -12.489], [6.428, 0.199, -12.454], [3.739, 1.948, -12.07], [4.745, 5.281, -11.687], [6.341, 3.085, -11.643], [2.187, 4.233, -11.36], [0.915, 7.859, -11.28], [6.453, 6.788, -10.02], [1.742, 1.905, -9.926], [6.021, 1.407, -9.808], [1.973, 6.129, -9.787], [4.202, 6.038, -8.756], [3.903, 1.97, -8.675], [7.923, 2.041, -8.38], [0.04, 6.048, -8.352], [3.998, 4.043, -7.234], [4.045, 8.007, -7.184], [0.061, 0.037, -6.976], [7.978, 4.034, -6.988], [6.014, 0.003, -5.68], [5.937, 4.012, -5.68], [2.094, -0.007, -5.659], [2.032, 4.022, -5.704], [6.022, 6.022, -4.256], [6.022, 2.007, -4.256], [2.007, 6.022, -4.256], [2.007, 2.007, -4.256], [0.0, 6.022, -2.844], [0.0, 2.007, -2.844], [4.015, 6.022, -2.844], [4.015, 2.007, -2.844], [0.0, 0.0, -1.422], [0.0, 4.015, -1.422], [4.015, 0.0, -1.422], [4.015, 4.015, -1.422], [6.022, 0.0, 0.0], [6.022, 4.015, 0.0], [2.007, 0.0, 0.0], [2.007, 4.015, 0.0], [6.022, 6.022, 1.411], [6.022, 2.007, 1.411], [2.007, 6.022, 1.411], [2.007, 2.007, 1.411], [0.0, 6.022, 2.822], [0.0, 2.007, 2.822], [4.015, 6.022, 2.822], [4.015, 2.007, 2.822], [0.0, 0.0, 4.245], [0.0, 4.015, 4.245], [4.015, 0.0, 4.245], [4.015, 4.015, 4.245], [6.011, 0.0, 5.693], [6.02, 3.965, 5.696], [2.016, 0.012, 5.669], [2.016, 4.04, 5.649], [5.952, 5.998, 7.055], [2.005, 2.04, 7.038], [2.062, 6.033, 7.071], [5.965, 1.971, 7.165], [8.012, 5.997, 8.448], [8.049, 2.033, 8.495], [3.929, 2.088, 8.538], [4.018, 5.891, 8.629], [0.882, 8.037, 9.578], [0.946, 4.023, 9.795], [3.584, 0.048, 9.933], [6.108, 6.113, 10.558], [3.666, 3.9, 10.588], [6.186, 3.074, 11.097], [7.388, 0.276, 11.578], [7.705, 4.735, 12.256], [1.894, 7.705, 12.407], [4.037, 6.026, 12.423], [4.902, 0.772, 12.501], [2.603, 2.293, 12.588], [7.933, 2.165, 13.473], [5.044, 3.78, 13.682], [1.958, 4.656, 13.768], [7.194, 6.98, 13.996], [7.41, 4.471, 14.944], [4.303, 6.584, 15.126], [2.778, 1.371, 15.209], [5.776, 1.585, 15.724], [1.329, 6.36, 16.192], [0.212, 0.683, 15.965], [3.412, 3.95, 16.004], [0.88, 3.274, 16.827], [5.894, 4.396, 17.058], [4.107, -0.016, 17.408], [6.646, 7.142, 17.652], [3.228, 5.495, 18.321], [1.638, 0.217, 18.589], [3.791, 2.438, 18.521], [6.818, 1.92, 18.826], [0.303, 5.235, 19.505], [1.263, 2.734, 19.642], [5.579, 4.562, 20.268], [4.717, 7.523, 20.309], [7.762, 7.931, 20.982]]}, "structure_relaxed_in_r2scan": {"lattice_angstrom": [[8.029, 0.0, 0.0], [0.0, 8.029, 0.0], [-2.92, -1.897, 36.052]], "species": ["Ir", "Ir", "Zr", "Zr", "Zr", "Ir", "As", "Zr", "Zr", "Zr", "Zr", "Zr", "As", "As", "As", "Al", "Al", "Al", "Al", "As", "As", "As", "As", "Ga", "Ga", "Ga", "Ga", "As", "As", "As", "As", "Al", "Al", "Al", "Al", "As", "As", "As", "As", "Ga", "Ga", "Ga", "Ga", "As", "As", "As", "As", "Al", "Al", "Al", "Al", "As", "As", "As", "As", "Ga", "Ga", "Ga", "Ga", "As", "As", "As", "As", "Al", "Al", "Al", "Al", "As", "As", "As", "As", "Ga", "Ga", "Ga", "Zr", "Zr", "Ga", "As", "As", "Zr", "As", "Zr", "As", "Zr", "Zr", "Zr", "Zr", "Ir", "Zr", "Zr", "Zr", "Zr", "Ir", "Ir", "Zr", "Zr", "Ir", "Zr", "Zr", "Zr", "Zr", "Zr", "Zr", "Ir", "Zr", "Zr", "Zr"], "cartesian_positions_angstrom": [[0.199, 3.885, -14.971], [5.245, 0.677, -15.139], [5.734, 6.012, -14.758], [5.642, 3.204, -14.305], [2.688, 4.768, -14.07], [1.423, 7.938, -13.761], [3.818, 7.387, -13.32], [0.726, 2.33, -12.756], [7.817, 5.338, -12.456], [6.439, 0.174, -12.566], [3.73, 1.956, -12.118], [4.772, 5.264, -11.769], [6.316, 3.054, -11.662], [2.216, 4.223, -11.374], [0.884, 7.806, -11.338], [6.444, 6.75, -10.063], [1.785, 1.847, -9.944], [6.028, 1.404, -9.835], [1.962, 6.113, -9.826], [4.186, 6.057, -8.739], [3.92, 1.954, -8.65], [7.946, 2.015, -8.403], [0.036, 6.054, -8.359], [3.988, 4.04, -7.248], [4.034, 7.998, -7.17], [0.059, 0.029, -6.97], [7.97, 4.022, -7.01], [6.008, 0.003, -5.673], [5.934, 4.013, -5.683], [2.088, -0.004, -5.644], [2.023, 4.02, -5.707], [6.022, 6.022, -4.256], [6.022, 2.007, -4.256], [2.007, 6.022, -4.256], [2.007, 2.007, -4.256], [0.0, 6.022, -2.844], [0.0, 2.007, -2.844], [4.015, 6.022, -2.844], [4.015, 2.007, -2.844], [0.0, 0.0, -1.422], [0.0, 4.015, -1.422], [4.015, 0.0, -1.422], [4.015, 4.015, -1.422], [6.022, 0.0, 0.0], [6.022, 4.015, 0.0], [2.007, 0.0, 0.0], [2.007, 4.015, 0.0], [6.022, 6.022, 1.411], [6.022, 2.007, 1.411], [2.007, 6.022, 1.411], [2.007, 2.007, 1.411], [0.0, 6.022, 2.822], [0.0, 2.007, 2.822], [4.015, 6.022, 2.822], [4.015, 2.007, 2.822], [0.0, 0.0, 4.245], [0.0, 4.015, 4.245], [4.015, 0.0, 4.245], [4.015, 4.015, 4.245], [6.011, 0.016, 5.685], [6.016, 3.972, 5.7], [2.009, 0.03, 5.66], [2.012, 4.041, 5.642], [5.967, 6.016, 7.061], [2.007, 2.054, 7.068], [2.047, 6.043, 7.05], [5.956, 1.978, 7.194], [8.031, 6.043, 8.46], [8.048, 2.047, 8.534], [3.924, 2.056, 8.574], [3.993, 5.906, 8.587], [0.94, 8.061, 9.665], [0.945, 4.065, 9.783], [3.59, 0.015, 9.979], [6.049, 6.079, 10.495], [3.646, 3.959, 10.573], [6.153, 3.076, 10.989], [7.36, 0.185, 11.584], [7.717, 4.684, 12.152], [1.866, 7.621, 12.578], [4.035, 5.996, 12.418], [4.891, 0.723, 12.502], [2.618, 2.264, 12.5], [7.918, 2.148, 13.367], [5.051, 3.748, 13.653], [1.928, 4.618, 13.751], [7.144, 6.84, 13.933], [7.396, 4.337, 14.89], [4.249, 6.61, 15.107], [2.86, 1.438, 15.175], [5.825, 1.59, 15.692], [1.379, 6.433, 16.053], [0.291, 0.739, 15.764], [3.453, 4.0, 15.976], [0.914, 3.321, 16.836], [5.909, 4.426, 17.039], [4.242, 0.032, 17.367], [6.796, 7.167, 17.616], [3.178, 5.477, 18.328], [1.752, 0.209, 18.507], [3.882, 2.461, 18.503], [6.861, 1.938, 18.768], [0.268, 5.135, 19.531], [1.341, 2.647, 19.558], [5.506, 4.516, 20.334], [4.852, 7.505, 20.237], [7.878, 7.911, 20.916]]}}, {"contact_face": "(101)", "contact_strains_percent": [5.5, -6.9], "area_angstrom2": 64.5, "formula": "Al16As38Ga16Ir12Zr41", "electron_barrier_eV": 0.69, "hole_barrier_eV": 1.05, "interface_energy_J_per_m2": -0.44, "rough_electron_barriers_at_the_semiconductors_upper_and_lower_faces_from_the_field_in_its_middle_eV": [0.81, 0.57], "k_mesh": [4, 4, 1], "largest_force_eV_per_angstrom": 0.043, "relaxation_settled": true, "thickest_mixed_layer_angstrom": 2.1, "contact_atoms": 53, "contact_atoms_over_3.6_angstrom_from_the_semiconductors": 31, "structure_from_the_learned_potential": {"lattice_angstrom": [[8.029, 0.0, 0.0], [0.0, 8.029, 0.0], [-3.151, 1.257, 41.316]], "species": ["Ir", "Ir", "Zr", "Zr", "Zr", "Zr", "Ir", "As", "Zr", "As", "As", "Zr", "Zr", "Zr", "As", "As", "Zr", "As", "Al", "Al", "Al", "Al", "As", "As", "As", "As", "Ga", "Ga", "Ga", "Ga", "As", "As", "As", "As", "Al", "Al", "Al", "Al", "As", "As", "As", "As", "Ga", "Ga", "Ga", "Ga", "As", "As", "As", "As", "Al", "Al", "Al", "Al", "As", "As", "As", "As", "Ga", "Ga", "Ga", "Ga", "As", "As", "As", "As", "Al", "Al", "Al", "Al", "As", "As", "As", "As", "Ga", "Ga", "Ga", "Ga", "Zr", "Zr", "As", "As", "As", "Zr", "As", "Zr", "Zr", "Zr", "Ir", "Zr", "Zr", "Zr", "Ir", "Ir", "Zr", "Zr", "Zr", "Ir", "Zr", "Zr", "Zr", "Zr", "Zr", "Zr", "Ir", "Zr", "Zr", "Zr", "Ir", "Ir", "Zr", "Zr", "Zr", "Ir", "Zr", "Zr", "Zr", "Zr", "Zr", "Zr", "Ir", "Zr", "Zr"], "cartesian_positions_angstrom": [[7.014, 5.975, -15.674], [2.246, 2.599, -15.788], [1.402, -0.008, -15.818], [4.547, 3.74, -15.564], [7.583, 3.274, -15.124], [6.652, 0.447, -14.473], [2.825, 5.961, -14.259], [0.399, 5.142, -13.357], [3.753, 0.531, -13.481], [5.481, 2.698, -13.366], [1.273, 1.674, -13.644], [5.635, 5.675, -13.076], [2.864, 3.772, -12.488], [0.862, 7.462, -12.286], [3.3, 6.522, -11.76], [6.276, 0.103, -11.537], [7.777, 2.768, -11.761], [5.331, 4.033, -10.901], [2.167, 2.427, -10.044], [5.976, 6.155, -9.864], [2.173, 5.246, -9.905], [5.822, 1.886, -9.774], [0.021, 2.067, -8.683], [0.096, 6.021, -8.706], [4.005, 6.055, -8.423], [3.887, 1.936, -8.362], [0.036, -0.012, -7.223], [0.018, 4.05, -7.156], [3.938, 7.983, -6.957], [4.075, 4.028, -7.034], [6.059, -0.002, -5.719], [6.084, 4.013, -5.667], [1.923, 0.0, -5.642], [2.013, 4.019, -5.69], [6.022, 6.022, -4.256], [6.022, 2.007, -4.256], [2.007, 6.022, -4.256], [2.007, 2.007, -4.256], [0.0, 6.022, -2.844], [0.0, 2.007, -2.844], [4.015, 6.022, -2.844], [4.015, 2.007, -2.844], [0.0, 0.0, -1.422], [0.0, 4.015, -1.422], [4.015, 0.0, -1.422], [4.015, 4.015, -1.422], [6.022, 0.0, 0.0], [6.022, 4.015, 0.0], [2.007, 0.0, 0.0], [2.007, 4.015, 0.0], [6.022, 6.022, 1.411], [6.022, 2.007, 1.411], [2.007, 6.022, 1.411], [2.007, 2.007, 1.411], [0.0, 6.022, 2.822], [0.0, 2.007, 2.822], [4.015, 6.022, 2.822], [4.015, 2.007, 2.822], [0.0, 0.0, 4.245], [0.0, 4.015, 4.245], [4.015, 0.0, 4.245], [4.015, 4.015, 4.245], [6.012, 0.039, 5.684], [6.006, 3.988, 5.709], [2.02, 0.009, 5.666], [2.02, 3.981, 5.658], [1.923, 6.003, 7.003], [5.971, 6.046, 7.035], [2.018, 2.001, 7.107], [6.021, 1.997, 7.186], [3.92, 5.97, 8.466], [7.971, 6.045, 8.428], [0.056, 2.008, 8.547], [3.982, 1.951, 8.654], [0.646, 7.98, 9.792], [0.568, 4.088, 9.781], [3.231, 7.932, 9.917], [3.116, 4.0, 10.108], [5.121, 5.963, 10.924], [4.691, 1.924, 11.464], [6.876, 7.932, 11.551], [6.635, 3.837, 11.549], [2.104, 2.449, 12.111], [2.255, 7.888, 12.634], [3.508, 5.395, 12.931], [0.689, 4.932, 12.933], [7.743, 1.921, 13.164], [5.288, 7.414, 13.755], [-0.026, 7.416, 14.031], [5.737, 4.41, 14.339], [3.012, 2.858, 14.621], [2.53, 5.954, 15.334], [0.308, 3.582, 15.315], [3.521, 0.394, 15.634], [5.953, 1.515, 15.722], [0.946, 0.995, 16.135], [7.659, 6.119, 16.293], [4.241, 4.219, 16.783], [4.983, 6.772, 17.306], [6.708, 3.516, 17.705], [1.706, 3.996, 17.919], [3.916, 1.785, 18.049], [2.129, 7.033, 18.305], [6.971, 0.677, 18.71], [1.444, 1.552, 19.124], [7.493, 5.983, 19.632], [4.623, 4.704, 19.751], [4.309, 7.724, 20.404], [5.318, 2.158, 20.55], [2.052, 5.446, 20.541], [7.776, 3.151, 20.694], [2.782, 2.882, 21.324], [1.501, 8.024, 21.465], [5.964, 5.95, 21.968], [6.801, 0.45, 22.326], [0.486, 5.267, 22.774], [3.474, 5.828, 23.137], [5.729, 3.484, 23.121], [3.964, 0.784, 23.448], [0.703, 2.419, 23.804], [3.194, 3.33, 24.113], [1.304, 7.873, 25.066], [6.438, 6.404, 24.797]]}, "structure_relaxed_in_r2scan": {"lattice_angstrom": [[8.029, 0.0, 0.0], [0.0, 8.029, 0.0], [-3.134, 1.253, 41.44]], "species": ["Ir", "Ir", "Zr", "Zr", "Zr", "Zr", "Ir", "As", "Zr", "As", "As", "Zr", "Zr", "Zr", "As", "As", "Zr", "As", "Al", "Al", "Al", "Al", "As", "As", "As", "As", "Ga", "Ga", "Ga", "Ga", "As", "As", "As", "As", "Al", "Al", "Al", "Al", "As", "As", "As", "As", "Ga", "Ga", "Ga", "Ga", "As", "As", "As", "As", "Al", "Al", "Al", "Al", "As", "As", "As", "As", "Ga", "Ga", "Ga", "Ga", "As", "As", "As", "As", "Al", "Al", "Al", "Al", "As", "As", "As", "As", "Ga", "Ga", "Ga", "Ga", "Zr", "Zr", "As", "As", "As", "Zr", "As", "Zr", "Zr", "Zr", "Ir", "Zr", "Zr", "Zr", "Ir", "Ir", "Zr", "Zr", "Zr", "Ir", "Zr", "Zr", "Zr", "Zr", "Zr", "Zr", "Ir", "Zr", "Zr", "Zr", "Ir", "Ir", "Zr", "Zr", "Zr", "Ir", "Zr", "Zr", "Zr", "Zr", "Zr", "Zr", "Ir", "Zr", "Zr"], "cartesian_positions_angstrom": [[7.1, 6.047, -15.625], [2.214, 2.713, -15.893], [1.439, 0.066, -15.883], [4.528, 3.784, -15.61], [7.583, 3.358, -15.211], [6.6, 0.57, -14.706], [2.8, 5.932, -14.339], [0.37, 5.01, -13.211], [3.773, 0.522, -13.509], [5.454, 2.692, -13.426], [1.327, 1.774, -13.734], [5.61, 5.705, -13.121], [2.882, 3.76, -12.466], [0.756, 7.474, -12.611], [3.172, 6.523, -11.838], [6.274, 0.079, -11.638], [7.748, 2.695, -11.833], [5.371, 4.039, -10.956], [2.134, 2.47, -10.067], [5.988, 6.169, -9.897], [2.171, 5.301, -9.906], [5.819, 1.877, -9.822], [0.007, 2.065, -8.68], [0.093, 6.024, -8.68], [4.02, 6.038, -8.421], [3.885, 1.924, -8.403], [0.035, 0.004, -7.226], [-0.011, 4.046, -7.164], [3.944, 7.982, -6.974], [4.076, 4.003, -7.05], [6.058, 0.001, -5.716], [6.071, 4.011, -5.655], [1.928, 0.002, -5.643], [2.003, 4.014, -5.702], [6.022, 6.022, -4.256], [6.022, 2.007, -4.256], [2.007, 6.022, -4.256], [2.007, 2.007, -4.256], [0.0, 6.022, -2.844], [0.0, 2.007, -2.844], [4.015, 6.022, -2.844], [4.015, 2.007, -2.844], [0.0, 0.0, -1.422], [0.0, 4.015, -1.422], [4.015, 0.0, -1.422], [4.015, 4.015, -1.422], [6.022, 0.0, 0.0], [6.022, 4.015, 0.0], [2.007, 0.0, 0.0], [2.007, 4.015, 0.0], [6.022, 6.022, 1.411], [6.022, 2.007, 1.411], [2.007, 6.022, 1.411], [2.007, 2.007, 1.411], [0.0, 6.022, 2.822], [0.0, 2.007, 2.822], [4.015, 6.022, 2.822], [4.015, 2.007, 2.822], [0.0, 0.0, 4.245], [0.0, 4.015, 4.245], [4.015, 0.0, 4.245], [4.015, 4.015, 4.245], [6.006, 0.047, 5.681], [6.007, 3.999, 5.692], [2.018, 0.005, 5.66], [2.018, 3.986, 5.643], [1.953, 5.998, 7.023], [5.983, 6.048, 7.048], [2.032, 2.005, 7.104], [5.998, 2.018, 7.189], [3.95, 5.972, 8.481], [7.989, 6.042, 8.429], [0.042, 2.03, 8.516], [3.973, 2.037, 8.663], [0.7, 8.009, 9.753], [0.547, 4.084, 9.82], [3.253, 7.988, 9.88], [3.116, 3.975, 10.226], [5.122, 6.011, 10.919], [4.837, 1.724, 11.619], [7.014, 7.8, 11.593], [6.643, 3.8, 11.596], [2.261, 2.416, 12.148], [2.485, 7.846, 12.682], [3.577, 5.346, 12.993], [0.69, 4.906, 12.949], [7.848, 1.869, 13.177], [5.459, 7.271, 13.79], [0.182, 7.386, 14.051], [5.762, 4.285, 14.442], [2.97, 2.824, 14.726], [2.566, 5.924, 15.372], [0.288, 3.555, 15.332], [3.472, 0.403, 15.592], [5.892, 1.464, 15.658], [0.898, 0.981, 16.255], [7.711, 6.09, 16.299], [4.194, 4.228, 16.887], [5.006, 6.783, 17.322], [6.74, 3.479, 17.725], [1.703, 3.968, 17.983], [3.92, 1.751, 18.075], [2.146, 6.962, 18.329], [6.945, 0.66, 18.787], [1.445, 1.522, 19.108], [7.516, 5.95, 19.696], [4.671, 4.718, 19.796], [4.335, 7.713, 20.43], [5.301, 2.182, 20.602], [2.094, 5.403, 20.584], [7.779, 3.154, 20.75], [2.765, 2.843, 21.354], [1.548, 7.998, 21.459], [5.971, 6.014, 22.044], [6.849, 0.526, 22.363], [0.541, 5.318, 22.825], [3.503, 5.848, 23.181], [5.757, 3.534, 23.164], [4.016, 0.777, 23.484], [0.75, 2.452, 23.907], [3.233, 3.365, 24.163], [1.397, 7.834, 25.128], [6.466, 6.495, 24.798]]}}, {"contact_face": "(100)", "contact_strains_percent": [5.5, -0.8], "area_angstrom2": 64.5, "formula": "Al16As36Ga17Ir8Zr29", "electron_barrier_eV": 0.74, "hole_barrier_eV": 1.0, "interface_energy_J_per_m2": -0.19, "rough_electron_barriers_at_the_semiconductors_upper_and_lower_faces_from_the_field_in_its_middle_eV": [0.94, 0.54], "k_mesh": [6, 2, 1], "largest_force_eV_per_angstrom": 0.056, "relaxation_settled": true, "thickest_mixed_layer_angstrom": 2.2, "contact_atoms": 37, "contact_atoms_over_3.6_angstrom_from_the_semiconductors": 17, "structure_from_the_learned_potential": {"lattice_angstrom": [[-4.015, 4.015, 0.0], [-8.029, -8.029, 0.0], [0.221, 2.945, 36.424]], "species": ["Zr", "Zr", "Ir", "Zr", "Ir", "Zr", "Zr", "Zr", "Zr", "Ir", "As", "Zr", "Zr", "As", "As", "As", "Al", "Al", "Al", "Al", "As", "As", "As", "As", "Ga", "Ga", "Ga", "Ga", "As", "As", "As", "As", "Al", "Al", "Al", "Al", "As", "As", "As", "As", "Ga", "Ga", "Ga", "Ga", "As", "As", "As", "As", "Al", "Al", "Al", "Al", "As", "As", "As", "As", "Ga", "Ga", "Ga", "Ga", "As", "As", "As", "As", "Al", "Al", "Al", "Al", "As", "As", "As", "As", "Ga", "Ga", "Ga", "Ga", "Ga", "As", "Zr", "As", "Zr", "Zr", "As", "Zr", "Zr", "Ir", "As", "Zr", "Zr", "Zr", "Zr", "Zr", "Ir", "Ir", "Zr", "Zr", "Zr", "Zr", "Zr", "Zr", "Zr", "Ir", "Ir", "Zr", "Zr", "Zr"], "cartesian_positions_angstrom": [[-2.594, -0.882, -15.372], [-9.174, -3.705, -15.19], [-7.918, -0.271, -15.178], [-5.383, 0.34, -14.488], [-1.843, 1.754, -14.423], [-6.468, -4.916, -14.266], [-3.921, 3.625, -13.592], [-7.506, -1.956, -13.091], [-4.241, -2.495, -13.093], [-5.766, 2.109, -12.426], [-9.96, -2.934, -12.378], [-3.062, 0.538, -12.384], [-8.584, -5.341, -12.143], [-5.707, -0.334, -11.743], [-6.128, -3.848, -11.507], [-0.781, 0.016, -10.957], [-6.004, -5.891, -10.074], [-2.039, -1.962, -9.986], [-6.017, -1.954, -9.906], [-2.117, 2.014, -9.921], [-8.063, -1.965, -8.572], [-8.015, -5.948, -8.59], [-4.004, -2.01, -8.518], [-4.083, 1.896, -8.481], [-4.0, 4.001, -7.153], [-8.023, -3.984, -7.112], [-4.027, -4.008, -7.088], [-4.003, -0.036, -7.021], [-10.035, -4.01, -5.703], [-6.028, -4.003, -5.682], [-6.037, -0.012, -5.667], [-1.968, -0.002, -5.677], [-2.007, 2.007, -4.256], [-6.022, -6.022, -4.256], [-6.022, -2.007, -4.256], [-2.007, -2.007, -4.256], [-8.029, -6.022, -2.844], [-8.029, -2.007, -2.844], [-4.015, -2.007, -2.844], [-4.015, 2.007, -2.844], [-8.029, -4.015, -1.422], [-4.015, -4.015, -1.422], [-4.015, 0.0, -1.422], [0.0, 0.0, -1.422], [-10.037, -4.015, 0.0], [-6.022, -4.015, 0.0], [-6.022, 0.0, 0.0], [-2.007, 0.0, 0.0], [-2.007, 2.007, 1.411], [-6.022, -6.022, 1.411], [-6.022, -2.007, 1.411], [-2.007, -2.007, 1.411], [-8.029, -6.022, 2.822], [-8.029, -2.007, 2.822], [-4.015, -2.007, 2.822], [-4.015, 2.007, 2.822], [-8.029, -4.015, 4.245], [-4.015, -4.015, 4.245], [-4.015, 0.0, 4.245], [0.0, 0.0, 4.245], [-10.044, -4.019, 5.712], [-6.037, -4.09, 5.673], [-6.01, 0.005, 5.631], [-2.002, 0.06, 5.699], [-6.007, -2.036, 6.951], [-5.98, 2.018, 7.015], [-6.082, -6.063, 7.171], [-2.07, 2.054, 7.198], [-4.005, -2.062, 8.312], [-7.96, -1.942, 8.416], [-4.106, 2.003, 8.616], [-8.097, -6.094, 8.685], [-3.698, -0.158, 9.794], [-7.823, -3.875, 9.812], [-7.735, 0.046, 9.844], [-0.69, -0.149, 10.188], [-5.761, -4.12, 11.352], [-9.746, -3.578, 11.489], [-7.927, -5.839, 11.788], [-5.479, -1.502, 11.864], [-2.616, -0.252, 12.302], [-7.356, 0.687, 12.59], [-4.601, 1.493, 12.951], [-10.794, -4.593, 13.703], [-8.333, -2.271, 13.562], [-5.895, -3.565, 13.804], [-1.053, 1.026, 14.062], [-5.226, -0.925, 14.554], [-1.943, -1.612, 15.046], [-7.371, -5.232, 15.117], [-4.283, -3.975, 15.828], [-3.106, 1.264, 15.884], [-9.469, -3.254, 15.792], [-3.832, -1.448, 16.887], [-0.059, 0.159, 16.809], [-6.977, -2.617, 16.779], [-5.698, 0.557, 17.526], [-5.865, -5.559, 18.032], [-9.361, -5.133, 17.897], [-2.486, -0.234, 18.874], [-4.802, -2.57, 19.076], [-3.997, 2.344, 18.879], [-7.323, -1.09, 19.066], [-7.79, -3.685, 19.99], [-7.527, -7.087, 19.913], [-5.63, 0.626, 20.526]]}, "structure_relaxed_in_r2scan": {"lattice_angstrom": [[-4.015, 4.015, 0.0], [-8.029, -8.029, 0.0], [0.182, 2.988, 36.333]], "species": ["Zr", "Zr", "Ir", "Zr", "Ir", "Zr", "Zr", "Zr", "Zr", "Ir", "As", "Zr", "Zr", "As", "As", "As", "Al", "Al", "Al", "Al", "As", "As", "As", "As", "Ga", "Ga", "Ga", "Ga", "As", "As", "As", "As", "Al", "Al", "Al", "Al", "As", "As", "As", "As", "Ga", "Ga", "Ga", "Ga", "As", "As", "As", "As", "Al", "Al", "Al", "Al", "As", "As", "As", "As", "Ga", "Ga", "Ga", "Ga", "As", "As", "As", "As", "Al", "Al", "Al", "Al", "As", "As", "As", "As", "Ga", "Ga", "Ga", "Ga", "Ga", "As", "Zr", "As", "Zr", "Zr", "As", "Zr", "Zr", "Ir", "As", "Zr", "Zr", "Zr", "Zr", "Zr", "Ir", "Ir", "Zr", "Zr", "Zr", "Zr", "Zr", "Zr", "Zr", "Ir", "Ir", "Zr", "Zr", "Zr"], "cartesian_positions_angstrom": [[-2.489, -0.965, -15.266], [-9.094, -3.65, -15.132], [-7.822, -0.324, -15.141], [-5.232, 0.285, -14.457], [-1.768, 1.727, -14.387], [-6.389, -4.907, -14.26], [-3.812, 3.569, -13.586], [-7.425, -1.953, -13.073], [-4.124, -2.555, -13.063], [-5.64, 2.038, -12.364], [-9.919, -2.973, -12.35], [-2.982, 0.479, -12.373], [-8.578, -5.372, -12.177], [-5.595, -0.388, -11.722], [-6.093, -3.861, -11.473], [-0.735, 0.002, -10.914], [-5.998, -5.882, -10.064], [-2.038, -1.928, -9.95], [-6.016, -1.962, -9.902], [-2.168, 2.03, -9.948], [-8.063, -1.974, -8.554], [-8.035, -5.957, -8.607], [-4.016, -2.016, -8.492], [-4.088, 1.911, -8.446], [-4.007, 4.019, -7.143], [-8.03, -3.997, -7.112], [-4.032, -4.016, -7.077], [-4.008, -0.045, -7.013], [-10.039, -4.005, -5.692], [-6.036, -4.007, -5.674], [-6.042, -0.012, -5.655], [-1.975, 0.001, -5.667], [-2.007, 2.007, -4.256], [-6.022, -6.022, -4.256], [-6.022, -2.007, -4.256], [-2.007, -2.007, -4.256], [-8.029, -6.022, -2.844], [-8.029, -2.007, -2.844], [-4.015, -2.007, -2.844], [-4.015, 2.007, -2.844], [-8.029, -4.015, -1.422], [-4.015, -4.015, -1.422], [-4.015, 0.0, -1.422], [0.0, 0.0, -1.422], [-10.037, -4.015, 0.0], [-6.022, -4.015, 0.0], [-6.022, 0.0, 0.0], [-2.007, 0.0, 0.0], [-2.007, 2.007, 1.411], [-6.022, -6.022, 1.411], [-6.022, -2.007, 1.411], [-2.007, -2.007, 1.411], [-8.029, -6.022, 2.822], [-8.029, -2.007, 2.822], [-4.015, -2.007, 2.822], [-4.015, 2.007, 2.822], [-8.029, -4.015, 4.245], [-4.015, -4.015, 4.245], [-4.015, 0.0, 4.245], [0.0, 0.0, 4.245], [-10.04, -4.014, 5.695], [-6.037, -4.077, 5.657], [-6.013, 0.009, 5.625], [-2.004, 0.056, 5.672], [-6.002, -2.031, 6.967], [-5.996, 2.025, 7.016], [-6.066, -6.048, 7.158], [-2.05, 2.046, 7.172], [-4.005, -2.05, 8.335], [-7.961, -1.929, 8.414], [-4.09, 2.032, 8.573], [-8.084, -6.115, 8.649], [-3.747, -0.097, 9.785], [-7.89, -3.895, 9.777], [-7.694, 0.043, 9.871], [-0.677, -0.141, 10.168], [-5.804, -3.999, 11.233], [-9.801, -3.621, 11.461], [-7.874, -5.796, 11.879], [-5.582, -1.516, 11.872], [-2.624, -0.306, 12.265], [-7.365, 0.708, 12.63], [-4.657, 1.5, 12.688], [-10.802, -4.692, 13.679], [-8.359, -2.399, 13.602], [-5.924, -3.687, 13.714], [-1.06, 0.978, 14.043], [-5.238, -0.958, 14.526], [-1.888, -1.697, 14.942], [-7.313, -5.342, 15.148], [-4.226, -4.002, 15.77], [-3.008, 1.26, 15.969], [-9.481, -3.376, 15.816], [-3.677, -1.442, 16.818], [-0.112, 0.068, 16.798], [-6.953, -2.677, 16.711], [-5.657, 0.542, 17.477], [-5.8, -5.548, 17.992], [-9.35, -5.155, 17.949], [-2.452, -0.215, 18.904], [-4.78, -2.529, 18.99], [-3.986, 2.314, 18.892], [-7.272, -1.04, 18.991], [-7.724, -3.616, 19.956], [-7.502, -7.062, 19.866], [-5.607, 0.63, 20.521]]}}, {"contact_face": "(100)", "contact_strains_percent": [5.5, -0.8], "area_angstrom2": 64.5, "formula": "Al16As36Ga16Ir9Zr30", "electron_barrier_eV": 0.64, "hole_barrier_eV": 1.1, "interface_energy_J_per_m2": -0.07, "rough_electron_barriers_at_the_semiconductors_upper_and_lower_faces_from_the_field_in_its_middle_eV": [0.58, 0.71], "k_mesh": [6, 2, 1], "largest_force_eV_per_angstrom": 0.107, "relaxation_settled": true, "thickest_mixed_layer_angstrom": 2.5, "contact_atoms": 39, "contact_atoms_over_3.6_angstrom_from_the_semiconductors": 18, "structure_from_the_learned_potential": {"lattice_angstrom": [[4.015, 4.015, 0.0], [-8.029, 8.029, 0.0], [3.884, -2.164, 36.143]], "species": ["Zr", "Zr", "Zr", "Ir", "Ir", "Zr", "Zr", "Zr", "Zr", "As", "As", "Zr", "As", "As", "Al", "Al", "Al", "Al", "Zr", "As", "As", "As", "As", "Ga", "Ga", "Ga", "Ga", "As", "As", "As", "As", "Al", "Al", "Al", "Al", "As", "As", "As", "As", "Ga", "Ga", "Ga", "Ga", "As", "As", "As", "As", "Al", "Al", "Al", "Al", "As", "As", "As", "As", "Ga", "Ga", "Ga", "Ga", "As", "As", "As", "As", "Al", "Al", "Al", "Al", "As", "As", "As", "As", "Ga", "Ga", "Ga", "Ga", "Zr", "Zr", "As", "As", "Ir", "As", "Zr", "Zr", "As", "Zr", "Ir", "Zr", "Zr", "Ir", "Zr", "Zr", "Zr", "Zr", "Zr", "Zr", "Ir", "Ir", "Zr", "Zr", "Zr", "Zr", "Zr", "Zr", "Ir", "Ir", "Zr", "Zr"], "cartesian_positions_angstrom": [[-4.099, 10.777, -14.972], [-2.253, 3.103, -14.704], [-1.755, 6.348, -14.681], [-2.397, 9.02, -13.891], [2.334, 4.575, -13.753], [-4.85, 7.497, -13.774], [0.816, 1.932, -13.476], [-3.94, 4.55, -12.567], [-0.164, 5.169, -12.176], [-1.657, 2.818, -12.071], [-2.382, 7.001, -12.029], [-3.409, 9.785, -11.579], [2.321, 3.467, -11.481], [-6.204, 8.266, -11.482], [-4.652, 6.555, -10.732], [-2.428, 4.747, -10.109], [2.164, 5.44, -10.068], [-5.99, 9.862, -9.692], [-1.309, 8.028, -9.555], [-0.174, 5.491, -9.169], [-3.739, 9.9, -8.626], [-3.707, 6.307, -8.505], [-0.054, 1.858, -8.464], [-3.944, 3.974, -7.22], [-0.036, 3.937, -7.162], [-3.948, 11.888, -7.126], [-3.964, 8.14, -6.927], [-1.916, 8.049, -5.628], [-6.026, 8.022, -5.647], [2.008, 3.991, -5.75], [-2.007, 4.016, -5.718], [-2.007, 6.022, -4.256], [-2.007, 10.037, -4.256], [2.007, 2.007, -4.256], [2.007, 6.022, -4.256], [0.0, 6.022, -2.844], [-4.015, 6.022, -2.844], [-4.015, 10.037, -2.844], [0.0, 2.007, -2.844], [0.0, 8.029, -1.422], [-4.015, 8.029, -1.422], [0.0, 0.0, -1.422], [0.0, 4.015, -1.422], [-2.007, 8.029, 0.0], [-6.022, 8.029, 0.0], [2.007, 4.015, 0.0], [-2.007, 4.015, 0.0], [-2.007, 6.022, 1.411], [-2.007, 10.037, 1.411], [2.007, 2.007, 1.411], [2.007, 6.022, 1.411], [0.0, 6.022, 2.822], [-4.015, 6.022, 2.822], [-4.015, 10.037, 2.822], [0.0, 2.007, 2.822], [0.0, 8.029, 4.245], [-4.015, 8.029, 4.245], [0.0, 0.0, 4.245], [0.0, 4.015, 4.245], [-2.012, 8.014, 5.68], [-5.994, 8.03, 5.691], [1.999, 4.05, 5.685], [-2.022, 3.984, 5.69], [-5.956, 6.007, 7.058], [1.999, 2.035, 7.041], [-1.974, 6.001, 7.066], [1.938, 6.024, 7.157], [0.007, 2.054, 8.442], [-3.977, 10.164, 8.462], [-3.943, 5.749, 8.503], [-0.114, 5.942, 8.655], [3.89, 4.155, 9.926], [-4.097, 8.246, 10.015], [-0.293, 3.882, 10.067], [0.156, 7.812, 10.324], [-5.83, 6.036, 10.443], [-2.371, 6.387, 10.906], [1.934, 4.718, 11.347], [-6.214, 8.648, 11.456], [-1.912, 3.284, 11.924], [-2.798, 8.852, 12.579], [-4.348, 11.067, 12.792], [0.478, 2.594, 12.811], [-0.856, 5.411, 12.843], [-4.08, 4.515, 13.126], [-2.66, 6.738, 13.964], [-5.318, 7.876, 13.923], [1.595, 5.359, 14.054], [0.073, 0.634, 14.943], [-1.532, 4.1, 15.121], [-2.833, 9.249, 15.277], [2.017, 2.601, 15.601], [-3.918, 6.266, 16.24], [-0.366, 6.882, 16.104], [-6.864, 7.55, 17.215], [-4.437, 8.947, 17.32], [0.269, 4.306, 17.156], [-1.214, 1.739, 17.149], [-2.403, 4.731, 18.242], [-1.78, 8.395, 18.256], [1.942, 2.645, 18.67], [0.45, 5.904, 19.326], [-4.663, 7.26, 19.524], [-0.102, 0.56, 19.364], [-2.162, 6.66, 20.375], [-0.721, 3.084, 20.251], [-3.428, 10.026, 20.374]]}, "structure_relaxed_in_r2scan": {"lattice_angstrom": [[4.015, 4.015, 0.0], [-8.029, 8.029, 0.0], [3.88, -2.213, 36.095]], "species": ["Zr", "Zr", "Zr", "Ir", "Ir", "Zr", "Zr", "Zr", "Zr", "As", "As", "Zr", "As", "As", "Al", "Al", "Al", "Al", "Zr", "As", "As", "As", "As", "Ga", "Ga", "Ga", "Ga", "As", "As", "As", "As", "Al", "Al", "Al", "Al", "As", "As", "As", "As", "Ga", "Ga", "Ga", "Ga", "As", "As", "As", "As", "Al", "Al", "Al", "Al", "As", "As", "As", "As", "Ga", "Ga", "Ga", "Ga", "As", "As", "As", "As", "Al", "Al", "Al", "Al", "As", "As", "As", "As", "Ga", "Ga", "Ga", "Ga", "Zr", "Zr", "As", "As", "Ir", "As", "Zr", "Zr", "As", "Zr", "Ir", "Zr", "Zr", "Ir", "Zr", "Zr", "Zr", "Zr", "Zr", "Zr", "Ir", "Ir", "Zr", "Zr", "Zr", "Zr", "Zr", "Zr", "Ir", "Ir", "Zr", "Zr"], "cartesian_positions_angstrom": [[-4.17, 10.814, -14.946], [-2.263, 3.14, -14.707], [-1.745, 6.374, -14.696], [-2.401, 9.054, -13.976], [2.215, 4.601, -13.737], [-4.883, 7.449, -13.787], [0.77, 1.978, -13.5], [-4.011, 4.517, -12.542], [-0.149, 5.244, -12.182], [-1.67, 2.881, -12.045], [-2.398, 6.949, -12.069], [-3.303, 9.667, -11.572], [2.539, 3.437, -11.516], [-6.17, 8.215, -11.483], [-4.567, 6.562, -10.669], [-2.387, 4.662, -10.108], [2.221, 5.404, -10.103], [-5.984, 9.872, -9.731], [-1.271, 7.903, -9.563], [-0.118, 5.435, -9.239], [-3.758, 9.887, -8.618], [-3.594, 6.271, -8.497], [-0.028, 1.853, -8.469], [-3.987, 3.933, -7.178], [-0.034, 3.941, -7.189], [-3.959, 11.88, -7.138], [-3.967, 8.114, -6.949], [-1.95, 8.048, -5.587], [-6.027, 8.018, -5.647], [2.003, 3.995, -5.742], [-2.008, 4.023, -5.711], [-2.007, 6.022, -4.256], [-2.007, 10.037, -4.256], [2.007, 2.007, -4.256], [2.007, 6.022, -4.256], [0.0, 6.022, -2.844], [-4.015, 6.022, -2.844], [-4.015, 10.037, -2.844], [0.0, 2.007, -2.844], [0.0, 8.029, -1.422], [-4.015, 8.029, -1.422], [0.0, 0.0, -1.422], [0.0, 4.015, -1.422], [-2.007, 8.029, 0.0], [-6.022, 8.029, 0.0], [2.007, 4.015, 0.0], [-2.007, 4.015, 0.0], [-2.007, 6.022, 1.411], [-2.007, 10.037, 1.411], [2.007, 2.007, 1.411], [2.007, 6.022, 1.411], [0.0, 6.022, 2.822], [-4.015, 6.022, 2.822], [-4.015, 10.037, 2.822], [0.0, 2.007, 2.822], [0.0, 8.029, 4.245], [-4.015, 8.029, 4.245], [0.0, 0.0, 4.245], [0.0, 4.015, 4.245], [-2.01, 8.021, 5.665], [-6.008, 8.039, 5.654], [1.997, 4.056, 5.655], [-2.024, 4.009, 5.688], [-5.991, 6.026, 7.042], [1.967, 2.039, 7.013], [-1.982, 6.029, 7.092], [1.954, 6.023, 7.143], [0.011, 2.053, 8.447], [-4.018, 10.168, 8.405], [-4.001, 5.962, 8.502], [-0.075, 5.996, 8.61], [3.932, 4.128, 9.919], [-4.004, 8.207, 9.842], [-0.26, 3.942, 10.05], [0.148, 7.769, 10.396], [-5.793, 5.927, 10.603], [-2.434, 6.353, 11.039], [1.98, 4.752, 11.322], [-6.096, 8.586, 11.419], [-1.861, 3.317, 11.917], [-2.809, 8.85, 12.7], [-4.232, 11.166, 12.805], [0.569, 2.59, 12.748], [-0.84, 5.411, 12.901], [-4.104, 4.437, 13.189], [-2.63, 6.724, 14.067], [-5.209, 7.859, 13.957], [1.656, 5.358, 14.017], [0.124, 0.702, 14.917], [-1.483, 4.046, 15.12], [-2.724, 9.235, 15.368], [2.045, 2.643, 15.533], [-3.873, 6.249, 16.333], [-0.225, 6.873, 16.177], [-6.838, 7.565, 17.165], [-4.446, 8.945, 17.304], [0.323, 4.281, 17.155], [-1.211, 1.735, 17.153], [-2.413, 4.633, 18.297], [-1.75, 8.328, 18.302], [1.96, 2.617, 18.631], [0.48, 5.881, 19.359], [-4.747, 7.224, 19.506], [-0.074, 0.541, 19.311], [-2.269, 6.625, 20.407], [-0.643, 3.059, 20.19], [-3.484, 9.963, 20.313]]}}], "notes_on_the_results": {"notes": ["in cells 1, 2, 3 and 4 the two interfaces together are rich in the semiconductor's anions, as the search could choose among a face's endings and add atoms; a real contact with fewer to draw on could have another barrier", "in all of its cells the two crystals have mixed, so the interface isn't abrupt: the barrier there is that of the mixed layer found, and not of the contact's own crystal and face, and the interface energy includes the heat of that reaction, as far as this thin cell and short search let it go", "the search could add or remove atoms at the chemical potentials given, as if from a reservoir, and the interface energy includes what that gained; had the two crystals been their only source, with pure elements left over or the alloy's proportions shifted, the same cells would give 0.16 J/m², or less if those elements reacted in turn", "along (001) this ordered alloy is a stack of pure planes, and the search tried only three of each face's four endings, so which parent compound's layer meets the contact, and a surplus of up to a plane, may come from that limit or from only a slight preference"]}, "run_times": ["structure search with the learned potential PET-MAD, 4 runs (106 to 123 atoms): 418 to 557 s each on 16 vCPUs (AMD EPYC, Intel Xeon).", "r²SCAN relaxation in our DFT code, 4 runs (106 to 123 atoms): 167 to 373 s each on 16 vCPUs (AMD EPYC, Intel Xeon).", "r²SCAN single point in our DFT code (107 atoms): 578 s on 16 vCPUs (AMD EPYC).", "r²SCAN single point in our DFT code, 3 runs (106 to 123 atoms): 110 to 305 s each on 16 vCPUs (AMD EPYC, Intel Xeon)."]}